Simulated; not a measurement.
{"formula": "RbEuPO4", "space_group": "Pnma", "property": "effective masses", "method": {"name": "r²SCAN without spin–orbit coupling or phonons, as the bare bands' conductivity masses, averaged over each edge's carriers at 300 K", "program": "The DFT code and BoltzTraP2 26.3.1", "known_error": "We have no test on magnets or on bands as narrow as its holes', whose masses depend strongly on the functional, and whose real carriers often hop as small polarons."}, "notes": ["A carrier's mass is the harmonic mean over directions.", "The distance to the next band is the least at one k-point, among the states within 0.1 eV of the edge.", "A density-of-states mass is that of one band with both spins which would hold as many carriers.", "Spin–orbit coupling on its heavy atoms can change the masses markedly.", "The moments are held in their order, which a real crystal may have lost at 300 K. Another order, even of nearly the same energy, can halve or double a heavy mass.", "Values are capped at 50 mₑ. A heavier mass is only rough, and the interpolation's noise can make it far too light.", "r²SCAN puts europium's filled 4f states too high, so the holes here may be theirs where a real crystal's aren't.", "The remaining notes are on the crystal's structure and ground state.", "r²SCAN can make the volume of a compound of divalent Eu 5% too small.", "r²SCAN puts europium's filled 4f states too high, so the real gap may be much wider than r²SCAN's.", "r²SCAN can choose the wrong magnetic order, or give one to a crystal that really has none."], "caution": "Some of these results are doubtful; see the notes after them.", "structure": {"cell": {"a": 7.511, "b": 5.595, "c": 9.776}, "sites": [["Rb", "4c", 0.1483, 0.25, 0.0852], ["Eu", "4c", 0.0019, 0.25, 0.693], ["P", "4c", 0.2217, 0.25, 0.4151], ["O", "4c", 0.0168, 0.25, 0.4235], ["O", "4c", 0.2981, 0.25, 0.5628], ["O", "8d", 0.2161, 0.5226, 0.8383]], "relaxed_in": "r²SCAN", "starting_structure": "a calculated one from the Materials Project"}, "values": {"electron_mass_mₑ": 0.47, "electron_masses_by_direction_mₑ": {"along b": 0.43, "along c": 0.48, "along a": 0.53}, "electron_density_of_states_mass_mₑ": 0.29, "effective_density_of_conduction_states_at_300_K_per_cm3": 4e+18, "conduction_bottom_at": "Γ", "distance_to_the_next_conduction_band_of_its_spin_eV": 0.85, "distance_to_the_conduction_bottom_of_the_other_spin_eV": 0.39, "hole_mass_mₑ": "over 50", "hole_masses_by_direction_mₑ": {"along a": "over 50", "along b": "over 50", "along c": "over 50"}, "hole_density_of_states_mass_mₑ": 47, "effective_density_of_valence_states_at_300_K_per_cm3": 8.2e+21, "valence_top_at": "Γ", "distance_to_the_next_valence_band_of_its_spin_eV": 0.0, "distance_to_the_valence_top_of_the_other_spin_eV": "over 3"}, "ground_state": {"method": "r²SCAN", "program": "dft", "energy_above_hull_meV_per_atom": 0, "magnetic_order": "ferromagnetic", "kind_of_order_is_decided_in_this_method": false}, "notes_on_the_results": {"notes": ["Holes, whose edge lies at Γ: 350 mₑ along a, 380 along b and 930 along c, with a harmonic mean of 450. Their density-of-states mass, that of one band with both spins which would hold as many carriers as all their valleys do, is 47.4 mₑ. At the edge's own wavevector, the next band of its spin lies 0.02 eV lower. Among the states within 0.1 eV of the edge, that vertical distance falls to zero. The other spin's edge lies about 4.40 eV lower.", "The gap of these bands, 1.41 eV, is well under HSE06's, 3.58, so their edges may be other states than the real ones, or have other shapes.", "A check of the slopes at some points suggests that the interpolation makes the holes about 9% too heavy.", "The remaining notes are on the crystal's structure and ground state.", "The magnetic order is undecided, since the lowest states are too close to rank with confidence.", "The gap depends on the order: in r²SCAN and on the same k-points, another state, with opposed spins and no net moment, has a gap that is 0.18 eV wider."]}, "run_times": {"this_property": ["r²SCAN single point with band energies, 7 runs (28 atoms, 96 k-points, spin-polarised): from 24 s (bands at 1 k-point) to 2.2 min (bands at 320 k-points) on 16 vCPUs (AMD EPYC), summing to 7.6 min.", "BoltzTraP2, band interpolation and Boltzmann transport (28 atoms, 30 bands, 191 irreducible k-points): 13 s on 4 vCPUs (Intel Xeon).", "Together these used 2.0 vCPU-hours."]}}